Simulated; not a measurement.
{"formula": "Ti2V4Fe3C3", "space_group": "C2/c", "property": "magnetic ground state among collinear orders", "method": {"name": "r²SCAN", "program": "dft", "known_error": "On metals of V to Ni other than oxides and halides in our tests, it told rightly whether a magnet has a net moment or is an antiferromagnet in 82 of 96, made strong magnets' net moments 14% too large on average, and gave moments to 13 of 22 that have no magnetic order. Its competing phases and elements may have used any of our builds. Put on one zero, their energies agreed within 0.13 meV per atom in nine of ten, but about one magnetic run in fifty ended in another state."}, "notes": ["The moments are spins alone, and a site's is that within a sphere whose radius is about 0.4 of its atom's shortest bond.", "A label such as V1 counts that element's sites, in the structure's order.", "The polarisation is averaged over about 0.1 eV.", "Moments that are too large can reverse the polarisation's sign, as they do in iron.", "r²SCAN puts the magnetic metals Cr, Fe and Co too low in energy beside many of their compounds, so one that has been made can seem unstable, most of all where that element is among its competing phases.", "In our tests r²SCAN made most magnetic metals' net moments too large, a few by over half. A weak moment can be several times too large, and even a large one may not be real."], "caution": "Some of these results are doubtful; see the notes after them.", "values": {"magnetic_order": "ferromagnetic", "kind_of_order_is_decided_in_this_method": false, "net_moment_μB_per_formula_unit": 5.23, "magnetisation_T": 0.44, "site_moments_μB": {"Ti": -0.15, "V1": -0.24, "V2": -0.24, "Fe1": 2.56, "Fe2": 2.53, "C1": 0.03, "C2": 0.03}, "spin_polarisation_at_fermi_level_percent": 17, "list_of_orders": [{"order": "parallel spins", "energy_meV_per_magnetic_atom": 0}, {"order": "spins opposed in none of the Fe2–Fe2 pairs at 2.52 Å, none of the Fe1–Fe2 pairs at 2.52 Å, all at 6.40 Å and all of the Fe2–Fe2 pairs at 6.56 Å", "energy_meV_per_magnetic_atom": 4.6}, {"order": "spins opposed in none of the Fe2–Fe2 pairs at 2.52 Å, half of the Fe1–Fe2 pairs at 2.52 Å, half at 6.40 Å and all of the Fe2–Fe2 pairs at 6.56 Å", "energy_meV_per_magnetic_atom": 124}, {"order": "spins opposed in all of the Fe2–Fe2 pairs at 2.52 Å, half of the Fe1–Fe2 pairs at 2.52 Å, all at 6.40 Å and all of the Fe2–Fe2 pairs at 6.56 Å", "energy_meV_per_magnetic_atom": 225}]}, "structure": {"cell": {"a": 8.719, "b": 5.027, "c": 13.041, "beta": 103.28}, "sites": [["Ti", "8f", 0.044, 0.0821, 0.8896], ["V", "8f", 0.1114, 0.4109, 0.0839], ["V", "8f", 0.2246, 0.4185, 0.4161], ["Fe", "4e", 0, 0.4269, 0.25], ["Fe", "8f", 0.2439, 0.1592, 0.25], ["C", "4c", 0.25, 0.25, 0], ["C", "8f", 0.0828, 0.2482, 0.4999]], "relaxed_in": "r²SCAN", "starting_structure": "a calculated one from the Open Quantum Materials Database"}, "ground_state": {"method": "r²SCAN", "program": "dft", "energy_above_hull_meV_per_atom": 106}, "notes_on_the_results": {"notes": ["By their coarse meshes of k-points, the list's energies can be several meV off.", "The magnetic order is undecided, since the lowest states are too close to rank with confidence. One of them has opposed spins and no net moment, and the values are for another.", "This is the lowest state found from 23 collinear starts. The list's distances and energies, per Fe, are from rougher runs with fewer k-points, on the structure relaxed from parallel spins. With the two compared states relaxed and with the full k-points, the best other state lies 3.9 meV per Fe higher. The list leaves out further states, from +125 up."]}}